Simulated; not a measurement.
{"formula": "CsCdScO3", "space_group": "Cmcm", "property": "refractive index and optical absorption", "method": {"name": "r²SCAN by independent particles, moved to HSE06's gap, without excitons, local fields, phonons or spin–orbit coupling", "program": "dft", "known_error": "In our tests on 54 crystals with direct gaps over 1.2 eV, it missed the refractive index measured below the gap by 3% on average, while Abbe numbers were about a quarter too high, and absorption near the edge was often only half the measured."}, "notes": ["The onsets share the error of HSE06's gap. In our tests on 31 oxides and halides of Zn, Cd, Ga, In, Ge, Sn or Sb, HSE06's gap was nearly always narrower than the measured one, by 0.55 eV on average.", "The remaining notes are on the crystal's structure and ground state.", "The gap in r²SCAN is typically 20 to 30% too narrow, by our tests."], "values": {"refractive_index_at_long_wavelengths": 1.94, "electronic_permittivity": 3.77, "refractive_index_at_589_nm": 1.98, "refractive_index_at_589_nm_by_polarisation": {"along a": 1.97, "along b": 2.01, "along c": 1.96}, "birefringence_at_long_wavelengths": 0.048, "birefringence_at_589_nm": 0.051, "abbe_number": 34, "onset_of_direct_absorption_at_1_per_μm_eV": 4.66, "onset_above_band_gap_eV": 0.67, "onset_of_direct_absorption_at_10_per_μm_eV": 5.3, "direct_absorption_at_589_nm_per_μm": 0, "efficiency_of_an_ideal_solar_cell_0.5_μm_thick_by_direct_absorption_percent": 0.0}, "structure": {"cell": {"a": 5.956, "b": 11.176, "c": 5.93}, "sites": [["Cs", "4c", 0, 0.2428, 0.25], ["Cd", "4c", 0, 0.926, 0.25], ["Sc", "4c", 0, 0.5587, 0.25], ["O", "4c", 0, 0.7305, 0.25], ["O", "8e", 0.2683, 0, 0]], "relaxed_in": "r²SCAN", "starting_structure": "a calculated one from the Alexandria database"}, "ground_state": {"method": "r²SCAN", "program": "dft", "energy_above_hull_meV_per_atom": 10, "magnetic_order": "none"}, "notes_on_the_results": {"notes": ["Every transition is moved up by 0.93 eV, which makes the least direct gap 4.11 eV, as in HSE06. The band gap in HSE06 is 3.99 eV, and without phonons nothing is absorbed between the two.", "The transition across r²SCAN's least direct gap, at Γ, is forbidden or nearly so: its Kane energy 2|p|²/m is under 0.01 eV. The first transition at that point whose mean Kane energy is 1 eV or more lies 0.67 eV higher.", "Direct absorption that is under 1 per μm, but can still matter in a thick piece, begins at the least direct gap of 4.11 eV.", "Some polarisation reaches 1 per μm at 4.52 eV, and at 5.15 eV all of them do, a spread of 0.63 eV. By axis, it is first reached at 4.52 eV along a, 5.15 eV along b and 4.64 eV along c.", "Up to 11 eV, the mean ε₂, smoothed by 0.1 eV, has a peak of 5.5 at 8.0 eV."]}, "run_times": {"this_property": ["HSE06 single point with band energies (12 atoms, 36 k-points, bands at 5 k-points): 9 s on 16 vCPUs (Intel Xeon).", "r²SCAN single point with independent-particle optics (12 atoms, 96 k-points, 48-point k-mesh for the optics, 109 bands, k·p interpolation between the k-points): 63 s on 4 vCPUs (Intel Xeon).", "r²SCAN single point with independent-particle optics (12 atoms, 96 k-points, 1 k-point for the optics, 31 empty bands): 26 s on 4 vCPUs (Intel Xeon).", "Together these used 8.3 vCPU-minutes."]}}